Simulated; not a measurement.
{"formula": "MgB2C2", "space_group": "Cmce", "property": "refractive index and optical absorption", "method": {"name": "r²SCAN by independent particles, moved to HSE06's gap, without excitons, local fields, phonons or spin–orbit coupling", "program": "dft", "known_error": "In our tests on 54 crystals with direct gaps over 1.2 eV, it missed the refractive index measured below the gap by 3% on average, while Abbe numbers were about a quarter too high, and absorption near the edge was often only half the measured."}, "notes": ["The onsets share the error of HSE06's gap. In our tests on 150 semiconductors to which it gave 1 to 4 eV, HSE06 missed the measured gap by 0.3 eV on average, and was up to about 1 eV too narrow in ionic ones.", "The remaining notes are on the crystal's structure and ground state.", "The gap in r²SCAN is typically 20 to 30% too narrow, by our tests."], "caution": "Some of these results are doubtful; see the notes after them.", "values": {"refractive_index_at_long_wavelengths": 2.77, "electronic_permittivity": 7.66, "refractive_index_at_589_nm": 3.35, "refractive_index_at_589_nm_by_polarisation": {"along a": 3.67, "along b": 3.57, "along c": 2.73}, "birefringence_at_long_wavelengths": 0.574, "birefringence_at_589_nm": 0.946, "abbe_number": null, "onset_of_direct_absorption_at_1_per_μm_eV": 2.21, "onset_above_band_gap_eV": 0.32, "onset_of_direct_absorption_at_10_per_μm_eV": 2.37, "direct_absorption_at_589_nm_per_μm": 0.031, "efficiency_of_an_ideal_solar_cell_0.5_μm_thick_by_direct_absorption_percent": 15.5}, "structure": {"cell": {"a": 10.881, "b": 9.429, "c": 7.413}, "sites": [["Mg", "8d", 0.1522, 0, 0], ["Mg", "8f", 0, 0.2211, 0.4893], ["B", "8e", 0.25, 0.0942, 0.25], ["B", "8f", 0, 0.0883, 0.2242], ["B", "16g", 0.1278, 0.1592, 0.7448], ["C", "8e", 0.25, 0.4268, 0.25], ["C", "8f", 0, 0.0795, 0.7697], ["C", "16g", 0.1245, 0.1746, 0.2237]], "relaxed_in": "r²SCAN", "starting_structure": "a calculated one from the Materials Project"}, "ground_state": {"method": "r²SCAN", "program": "dft", "energy_above_hull_meV_per_atom": 0, "magnetic_order": "none"}, "notes_on_the_results": {"notes": ["Every transition is moved up by 0.54 eV, which makes the least direct gap 2.00 eV, as in HSE06. The band gap in HSE06 is 1.89 eV, and without phonons nothing is absorbed between the two.", "The transition across r²SCAN's least direct gap, at Γ, is forbidden or nearly so: its Kane energy 2|p|²/m is under 0.01 eV. The first transition at that point whose mean Kane energy is 1 eV or more lies 1.87 eV higher.", "Some polarisation reaches 1 per μm at 2.20 eV, and at 2.28 eV all of them do, a spread of 0.09 eV. By axis, it is first reached at 2.20 eV along a, 2.26 eV along b and 2.28 eV along c.", "Up to 9 eV, the mean ε₂, smoothed, has peaks of 7.8 at 2.9 eV, 10 at 3.8 eV and 4.6 at 7.7 eV.", "Light of 589 nm lies above the direct gap, so the index there is the real part of a complex one, which we haven't tested and which can change fast with the wavelength. The mean index rises by 0.6271 from 656 to 486 nm, for an Abbe number of 3.8, which doesn't count, since the crystal absorbs at or near those wavelengths.", "Sunlight (AM1.5G) offers 17.2 mA/cm² above the band gap of 1.89 eV, of which a film 500 nm thick on a mirror, with no reflection at its front, absorbs 10.6 by direct transitions. With only the radiative loss of a perfect absorber with that gap, a film's efficiency would be 15.5%."]}, "run_times": {"this_property": ["HSE06 single point with band energies (40 atoms, 48 k-points, bands at 3 k-points): 3.2 min on 16 vCPUs (AMD EPYC).", "r²SCAN single point with independent-particle optics, 2 runs (40 atoms, 48 k-points): 19 s (1 k-point for the optics, 48 empty bands) and 6.3 min (95 empty bands) on 4 vCPUs (AMD EPYC).", "Together these used 78 vCPU-minutes."]}}